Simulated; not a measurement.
{"formula": "Ca6MgGa5", "space_group": "Cmmm", "property": "Bader charges", "method": {"name": "r²SCAN, with Bader's analysis of the density", "program": "our DFT code", "known_error": "In our tests on over 100 crystals, our DFT code's and VASP's mean charges of an element differed by 0.01 e in the median, and by about 0.3 e at most, in perchlorates, where our DFT code's match a calculation with all the electrons."}, "notes": ["Sites are numbered by element in the order of the structure's list, and are given only where an element's atoms differ by 0.05 e or more.", "A Bader charge is not an oxidation state: in a salt it's usually smaller, and in an alloy it also counts how the atoms share the space.", "Our own script averages the atoms' charges, and gives any maximum of the density on a bond between two like atoms of a non-metal or metalloid to those atoms.", "Electrons between the atoms, as in an electride, count as an atom's unless the density has a maximum there."], "structure": {"cell": {"a": 5.213, "b": 15.724, "c": 7.349}, "sites": [["Ca", "4k", 0, 0, 0.2634], ["Ca", "8n", 0, 0.3277, 0.2518], ["Mg", "2b", 0.5, 0, 0], ["Ga", "2c", 0.5, 0, 0.5], ["Ga", "4i", 0, 0.1541, 0], ["Ga", "4j", 0, 0.1649, 0.5]], "relaxed_in": "r²SCAN", "starting_structure": "a calculated one from the Alexandria database"}, "values": {"mean_charges_e": {"Ca": 1.29, "Mg": 0.13, "Ga": -1.57}, "charges_of_unlike_sites_e": {"Ga1": -1.62, "Ga2": -1.75, "Ga3": -1.37}, "mean_basin_volumes_Å3": {"Ca": 15.3, "Mg": 22.9, "Ga": 37.3}}, "ground_state": {"method": "r²SCAN", "program": "our DFT code", "energy_above_hull_meV_per_atom": 58, "magnetic_order": "none"}, "notes_on_the_results": {"notes": ["The remaining notes are on the crystal's structure and ground state.", "The crystal's relaxation began in space group P2/m with 12 atoms in the primitive cell, and ended within 0.03 Å of the higher symmetry of space group Cmmm."]}, "run_times": {"this_property": ["Our DFT code, r²SCAN single point with Bader charges (12 atoms, 320 k-points): 16 s on 16 vCPUs (AMD EPYC)."]}}